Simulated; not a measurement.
{"material": "amorphous Ta₇₇Y₂₃ oxide", "family": "amorphous high-κ oxides", "design": {"base": "Ta", "second": "Y", "second_percent": 23, "third": null, "third_percent": 0, "fourth": null, "fourth_percent": 0, "nitrogen": 0}, "nominal_atomic_percent": {"O": 69.42, "Ta": 23.55, "Y": 7.03}, "method": "The learned potential PET-MAD-S 1.6 cooled 6 melts of about 98 atoms (starting temperature 4200 to 4400 K) at 93 to 98 K/ps, with its pressure corrected to DFT's, to 45% of their starting temperature, and then to 300 K in a few ps. r²SCAN+rVV10 then relaxed each glass's atoms and volume at 0 K. Springs kept the hot anions from pairing. So fast a quench leaves more disorder than a real glass has, and the composition may really crystallise or unmix. VASP then calculated the cells in r²SCAN+rVV10 at one k-point, without spin. A learned potential proposes how the ions follow a strain or a field, and directions in which it slides are pinned. That can leave one cell's modulus a fifth too high. The moduli are Voigt's averages, an upper bound. Neighbours are counted within 1.32 times the cation's usual distance to its three nearest anions, and their means are over the cations. The mean bond length averages each kind of bond's median. The formation energy is from the elements' crystals and molecules, with no correction. The electrons' responses are plain r²SCAN's. The spectrum is of independent electrons on a finer mesh, with the empty bands raised by HSE06's shift. Tauc's line is fitted where α is 30,000 to 200,000 per cm, and no gap is given where it ends well below the cells' lowest transitions. The index is at 633 nm, from ε∞ in a finite field, with that spectrum's dispersion.", "check_against_measurements": {"summary": "Against measurements on dense films and bulk glasses of oxides and oxynitrides, this method's mean error, and its root-mean-square error in a change, were: density 1% low and 5% (45 cases); Young's modulus 18% low and 21% (29 cases); index 1% high and 3% (34 cases); dielectric constant κ 3% low and 37% (76 cases); Tauc gap 13% low and 23% (31 cases, and 1 with no value). Over amorphous materials of all sorts, they were 1% high and 2% for 50 bond lengths, and 1% high and 13% for 53 coordination numbers. No formation energy or thermal conductivity was compared.", "properties": {"density": {"bar": "met", "least_change_taken_as_resolved": "12%"}, "Young's modulus": {"bar": "missed, with an error in a change of 21% (23% among films), against a bar of 11% and 64% for predicting no change", "least_change_taken_as_resolved": "26%"}, "refractive index": {"bar": "missed, with an error in a change of 4.1% among films, against a bar of 3.5% and 19% for predicting no change", "least_change_taken_as_resolved": "7%"}, "dielectric constant κ": {"bar": "missed, with an error in a change of 37% (45% among films), against a bar of 15% and 90% for predicting no change", "least_change_taken_as_resolved": "57%"}, "Tauc gap": {"bar": "missed, with an error in a change of 23%, against a bar of 9% and 39% for predicting no change", "least_change_taken_as_resolved": "26%"}, "mean bond length": {"bar": "missed, with an error in a change of 2.7% among films, against a bar of 2% and 22% for predicting no change", "least_change_taken_as_resolved": "4%"}, "mean coordination number": {"bar": "missed, with an error in a change of 13% (15% among films), against a bar of 10% and 69% for predicting no change", "least_change_taken_as_resolved": "17%"}}}, "density_g_per_cm3": {"mean": 7.459, "standard_error": 0.115, "cells": 6}, "youngs_modulus_gpa": {"mean": 95.359, "standard_error": 8.751, "cells": 6}, "refractive_index": {"mean": 2.091, "standard_error": 0.03, "cells": 4}, "static_dielectric_constant": {"mean": 18.925, "standard_error": 1.583, "cells": 4}, "tauc_gap_ev": {"mean": 4.765, "standard_error": 0.069, "cells": 4}, "mean_coordination": {"mean": 5.978, "standard_error": 0.077, "cells": 6}, "mean_bond_length_angstrom": {"mean": 2.061, "standard_error": 0.009, "cells": 6}, "formation_energy_ev_per_atom": {"mean": -3.222, "standard_error": 0.004, "cells": 6}, "neighbours": {"O": {"Ta": {"number": 1.946, "median_distance_angstrom": 1.971}, "Y": {"number": 0.691, "median_distance_angstrom": 2.314}}, "Ta": {"O": {"number": 5.754, "median_distance_angstrom": 1.971}}, "Y": {"O": {"number": 6.714, "median_distance_angstrom": 2.314}}}, "spectrum": {"note": "Near and below the gap it includes the defect states that so fast a quench leaves.", "photon_energy_ev": [3.8, 4.3, 4.8, 5.3, 5.8, 6.3, 6.8, 7.3, 7.8], "epsilon_2": [0.0, 0.0, 0.03, 0.677, 2.307, 3.939, 5.046, 5.32, 5.075]}, "notes_on_the_results": {"remarks": ["HSE06's highest filled and lowest empty levels at Γ, which may be a defect's, lie 4.71, 4.90, 4.74, 4.99 eV apart in the cells. It puts the six levels on each side of the gap 1.07 eV further apart, on average, than r²SCAN does.", "Tauc's line is fitted to the cells' mean r²SCAN spectrum of independent electrons, raised by that much, where α is 30,000 to 200,000 cm⁻¹. α first reaches 10,000 cm⁻¹ at 4.95 eV and 100,000 cm⁻¹ at 5.45 eV.", "The cells' own indices are 2.172, 2.063, 2.094, 2.032, and those cells' mean density is 7.407 g/cm³."]}, "run_times": ["melt and quench on the learned potential PET-MAD-S 1.6, 6 runs (98 atoms): 3,336 to 4,563 s each on 4 vCPUs (Intel Xeon).", "r²SCAN+rVV10 relaxation in VASP, 6 runs (98 atoms): 467 to 918 s each on 16 vCPUs (AMD EPYC, Intel Xeon).", "r²SCAN response to a field in VASP, 4 runs (98 atoms): 1,255 to 2,391 s each on 16 vCPUs (AMD EPYC, Intel Xeon).", "r²SCAN+rVV10 force constants in VASP, 4 runs (98 atoms): 394 to 748 s each on 16 vCPUs (AMD EPYC, Intel Xeon).", "r²SCAN+rVV10 elastic constants in VASP, 6 runs (98 atoms): 728 to 3,315 s each on 16 vCPUs (AMD EPYC, Intel Xeon).", "HSE06 levels in VASP, 4 runs (98 atoms): 221 to 450 s each on 16 vCPUs (AMD EPYC, Intel Xeon).", "r²SCAN optical spectrum in VASP, 4 runs (98 atoms): 665 to 1,255 s each on 16 vCPUs (AMD EPYC, Intel Xeon)."]}